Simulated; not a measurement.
{"formula": "Mg4ZnO5", "space_group": "C2/m", "property": "point defect", "of": {"defect": "Zn on Mg's site", "site": ["Mg", "4i", 0.4016, 0, 0.602]}, "method": {"name": "r²SCAN supercell at one k-point, searched from several starting structures in PBEsol, corrected for its size, and set against HSE06's band edges", "program": "VASP 6.6.1, with our DFT code for the band edges and the permittivity, and pydefect 0.10.1 for the correction", "known_error": "This sort of defect wasn't checked systematically, but donors' levels deeper than 0.1 eV were 0.4 eV from measured ones on average, and anion vacancies' 0.6 eV; formation energies were 0.5 eV off for Schottky and Frenkel pairs, nearly all in halides, and a like calculation of neutral oxygen vacancies was 0.8 eV off."}, "notes": ["O₂ is taken as no richer than at 1000 K and 1 bar, and all else is at 0 K.", "An electron that might trap itself beside it wasn't sought. Only the nearest neighbours are listed, so longer bonds may be left out. HSE06 often makes so wide a gap too narrow, by a few tenths of an eV or, in the widest, by over 2 eV, so levels may lie further from one edge or both than is given, and one just inside the true gap may be missed. The edges' error also passes into the formation energies of charged states, and of those with a shallow or localised carrier.", "The remaining notes are on the crystal's structure and ground state.", "The gap in r²SCAN is typically 20 to 30% too narrow, by our tests."], "caution": "Some of these results are doubtful; see the notes after them.", "structure": {"cell": {"a": 9.89, "b": 2.984, "c": 7.304, "beta": 119.53}, "sites": [["Mg", "4i", 0.2017, 0, 0.7996], ["Mg", "4i", 0.4016, 0, 0.602], ["Zn", "2a", 0, 0, 0], ["O", "2c", 0, 0, 0.5], ["O", "4i", 0.2013, 0, 0.303], ["O", "4i", 0.3974, 0, 0.1022]], "relaxed_in": "r²SCAN", "starting_structure": "a calculated one from the Alexandria database"}, "values": {"host_band_gap_eV": 5.4, "stable_charges": [0], "transition_levels": [], "formation_energy_with_fermi_level_at_valence_band_top_eV": {"0": 0.29}, "formation_energy_with_fermi_level_in_mid_gap_eV": 0.29, "growth_for_these_energies": {"favours_the_defect": "most", "chemical_potentials_from_elements_at_0_K_eV": {"Zn": 0.0, "Mg": -2.67}, "in_equilibrium_with": ["the phases into which the crystal would decompose, in its place", "solid MgO from the Materials Project", "solid ZnO from the Materials Project"]}}, "ground_state": {"method": "r²SCAN", "program": "our DFT code", "energy_above_hull_meV_per_atom": 18, "magnetic_order": "none"}, "notes_on_the_results": {"notes": ["Charges from +2 to −2 were calculated, in a supercell of 100 atoms whose images lie 9.9 Å apart. There, at one mean-value k-point, away from Γ, VASP relaxed 17 defect structures with PBEsol, and then, with r²SCAN, the best at each charge that the defect held. A relaxation stops, often at its first step in the second functional, once it is predicted to gain under 4 meV more in the first or 8 meV in the second, and that gain is counted. One that runs out of steps may have up to 50 meV left. The size correction (after Kumagai and Oba) uses a static permittivity of 11.5 to 12.3 by axis. Of two sites it is on the one that is lowest at a charge of 0, by 0.01 eV in PBEsol. Its other charges were started only there, and on another site its levels may differ.", "Aligned by the mean electrostatic potential, HSE06's valence-band top lies 0.93 eV below r²SCAN's, and its conduction-band bottom 0.14 eV above r²SCAN's, whose gap is 4.33 eV with the supercell's settings. Unless it is said below, a deep level stays put while those edges move, so its depth changes by that edge's shift.", "At a charge of 0, it has 6 O at 2.13 Å, where Mg had 6 O at 2.10 Å. At a charge of +1 the defect has the localised hole. 32% of its orbital is on one Zn, with 53% in all on four O nearby. The Zn's 6 bonds to O, of 2.13 Å, change by between −0.12 and +0.02 Å.", "These energies put the crystal 18 meV per atom above its competing phases of other formulas, which is within the functional's error, so it is taken as level with them, which narrows the chemical potentials' range or fixes them.", "The following capture's numbers are only for information, and aren't settled, since the energy of one of its two charges isn't. At a charge of +1 the defect can capture an electron from the conduction-band bottom, which frees 4.80 eV. The atoms then move, by 1.2 amu^½ Å in mass-weighted distance, and give 0.96 eV to phonons, so the emission peaks at 3.84 eV. Of that relaxation, 0.43 eV is the correction for the cell's size, mostly for the ions' polarisation beyond it. The motion and its forces are only those within the cell. By the forces that set off that motion, the phonons' mean energy is 69 meV, and so the Huang–Rhys factor is 14. That makes the band 0.61 eV wide at half its height in the cold, and 0.65 eV at 300 K. The two states' parabolas cross 3.8 eV up, which is the classical barrier to capture without light. Any error in HSE06's gap passes into these energies.", "A hole traps itself beside it by 0.60 eV, and in the perfect crystal by 0.56 eV, so the defect hardly binds it, and the energy and levels at a charge of +1 aren't counted.", "These numbers aren't settled, and are only for information. With the Fermi level at the valence-band top, the formation energy came out at 1.82 eV at a charge of +2 and −0.31 eV at +1. A localised carrier's energy is from an orbital of the distorted cell without it, and moves with its band edge from r²SCAN to HSE06. Counted from the valence-band top, the runs put the level (+1/0) at 0.60 eV."]}, "run_times": {"this_property": ["Our DFT code, r²SCAN single point (10 atoms, 108 k-points): 5 s on 4 vCPUs (Intel Xeon 6975P-C).", "Our DFT code, HSE06 single point with band energies (10 atoms, 81 k-points, bands at 4 k-points): 25 s on 16 vCPUs (AMD EPYC).", "Our DFT code, r²SCAN single point with band energies (10 atoms, 225 k-points, bands at 4 k-points): 6 s on 4 vCPUs (AMD EPYC 9R45).", "Our DFT code, r²SCAN DFPT Γ-point phonons, permittivity and Born charges with their ground state (10 atoms, 108 k-points, further k-points of its own for the field's response): 68 s on 4 vCPUs (Intel Xeon Platinum 8488C).", "pydefect, finite-size charge corrections, 18 runs: 2 to 7 s each on 4 vCPUs, summing to 55 s.", "Its runs, timed or not, include those on the perfect crystal, and any on an element, but not those behind its hull of competing phases."]}}